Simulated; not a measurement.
{"formula": "Pd2PtSn2", "space_group": "Cmc2_1", "property": "plasma frequency and Fermi velocity", "method": {"name": "r²SCAN", "program": "The DFT code and BoltzTraP2 26.3.1", "known_error": "In our tests on 28 metals, its plasma frequencies missed the measured ones by 13% in the median and were mostly too high, most of all in the magnets Fe and FeSn, at 1.7 and 2.6 times the measured."}, "notes": ["BoltzTraP2 interpolated the bands from 509 irreducible k-points. The sums over the Fermi surface are at 300 K, without spin–orbit coupling. The plasma frequency is Drude's, unscreened. All electrons are taken to have one mean free path λ, which isn't calculated. Correlations that make electrons heavier are left out."], "structure": {"cell": {"a": 4.282, "b": 14.627, "c": 5.724}, "sites": [["Pd", "4a", 0, 0.0342, 0], ["Pd", "4a", 0, 0.1618, 0.4142], ["Pt", "4a", 0, 0.3616, 0.2586], ["Sn", "4a", 0, 0.2168, 0.9573], ["Sn", "4a", 0, 0.4456, 0.7951]], "relaxed_in": "r²SCAN", "starting_structure": "a calculated one from the Alexandria database"}, "values": {"plasma_frequency_eV": 4.82, "rms_fermi_velocity_1e5_m_per_s": 6.84, "resistivity_times_mean_free_path_1e-16_ohm_m2": 15.4, "lowest_plasma_frequency_eV": 3.5, "highest_plasma_frequency_eV": 5.79, "resistivity_times_mean_free_path_along_best_axis_1e-16_ohm_m2": 11.5, "resistivity_times_mean_free_path_along_worst_axis_1e-16_ohm_m2": 24.9}, "ground_state": {"method": "r²SCAN", "program": "dft", "energy_above_hull_meV_per_atom": 79, "magnetic_order": "none"}, "notes_on_the_results": {"notes": ["The plasma frequency is 5.79 eV along a, 4.90 along c and 3.50 along b, with a root mean square of 4.82. On their own k-mesh, these sums have 0.34 states per eV and atom at the Fermi level.", "The resistivity times λ is 11.5 × 10⁻¹⁶ Ω m² along a, 14.7 along c and 24.9 along b, with a harmonic mean of 15.4."]}, "run_times": {"this_property": ["r²SCAN single point with band energies, 5 runs (10 atoms, 240 k-points): from 15 s (bands at 83 k-points) to 33 s (bands at 320 k-points) on 16 vCPUs (AMD EPYC), summing to 2.1 min.", "BoltzTraP2, band interpolation and Boltzmann transport, 3 runs (10 atoms, 6 bands): from 5 s (83 irreducible k-points) to 6 s (509 irreducible k-points) on 4 vCPUs (AMD EPYC), summing to 17 s.", "Together these used 35 vCPU-minutes."]}}